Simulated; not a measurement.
{"formula": "CuGaTeSe", "space_group": "Cc", "property": "point defect", "of": {"defect": "Cu on Ga's site"}, "method": {"name": "HSE06 supercell at one k-point, with the atoms held where r²SCAN+rVV10 left them after a search in PBEsol, and corrected for its size", "program": "VASP 6.6.1, with our DFT code for the band gap and the permittivities, and pydefect 0.10.1 for the correction"}, "notes": ["Charges from +2 to −4 were calculated, in a supercell of 48 atoms whose images lie 10.8 Å apart. There, at one mean-value k-point, away from Γ, VASP relaxed 23 defect structures with PBEsol, and then, with r²SCAN+rVV10, the best at each charge that the defect held. A relaxation stops, often at its first step in the second functional, once it is predicted to gain under 4 meV more in the first or 8 meV in the second, and that gain is counted. One that runs out of steps may have up to 50 meV left. The size correction (after Kumagai and Oba) uses a static permittivity of 12.4 to 13.5 by axis.", "Where Cu has a partly filled d or f shell, its levels are less sure, since its structures and spins come from semilocal functionals, and a hybrid too can misplace such a shell.", "Each charge's spin was chosen at a k-point that splits degenerate levels, and in PBEsol unless another came close there, so a higher one may be the true one. Only the nearest neighbours are listed, so longer bonds may be left out.", "The remaining notes are on the crystal's structure and ground state.", "r²SCAN+rVV10 puts Cu's and Ag's filled d levels too high, so such a compound's gap is typically 0.6 to 1.1 eV too narrow, and can close."], "caution": "Some of these results are doubtful; see the notes after them.", "values": {"host_band_gap_eV": 1.36, "stable_charges": [0, -1, -2], "transition_levels": [{"charges": "0/-1", "above_valence_band_eV": null, "below_conduction_band_eV": null}, {"charges": "-1/-2", "above_valence_band_eV": null, "below_conduction_band_eV": null}]}, "structure": {"cell": {"a": 8.189, "b": 8.187, "c": 7.026, "beta": 125.01}, "sites": [["Cu", "4a", 0, 0.138, 0], ["Ga", "4a", 0.0242, 0.3854, 0.4995], ["Te", "4a", 0.1337, 0.1195, 0.7503], ["Se", "4a", 0.1417, 0.3725, 0.2492]], "relaxed_in": "r²SCAN+rVV10", "starting_structure": "a calculated one from the Open Quantum Materials Database"}, "ground_state": {"method": "r²SCAN+rVV10", "program": "our DFT code", "energy_above_hull_meV_per_atom": 14, "magnetic_order": "none"}, "notes_on_the_results": {"notes": ["VASP then ran HSE06 on four of the defect's structures and on the perfect cell, with the atoms held. Those are the states that were stable in r²SCAN or might become so, with any other spin that lay lowest in PBEsol but that neither of the two could hold, and the hybrid hasn't tested any other charge. The valence-band top is the perfect cell's highest level, moved by r²SCAN's step from its k-point to the true top, and the gap of 1.4 eV is HSE06's by our DFT code. These values leave out spin–orbit coupling, which narrows the ground state's gap by 0.08 eV.", "A carrier is widely spread in the hybrid. In so small a cell its exchange with itself and the size correction then make its level too deep, so that isn't settled. In our tests such acceptors came out 0.15 to 0.35 eV deeper than measured.", "As the Fermi level rises through the gap, the defect's charge goes from 0 to −1, then −2. (0/−1) isn't settled, and came out 0.20 eV above the valence-band top and 1.16 eV below the conduction-band bottom. (−1/−2) isn't settled, and came out 0.58 eV above the valence-band top and 0.78 eV below the conduction-band bottom. No positive state was found to be stable in the gap (though the crossing (+1/0) lies only 0.07 eV inside the valence band).", "Counting from the valence-band top, the study from r²SCAN+rVV10's energies, in the same gap, has (0/−1) at 0.08 eV; (−1/−2) at 0.42 eV.", "At a charge of −2, it has 2 Se at 2.40 Å and 2 Te at 2.55 Å, where Ga had 2 Se at 2.45 Å and 2 Te at 2.62 Å. At a charge of −1, with one unpaired electron and 35% of the atoms' spin on one Cu and two Te, it has 2 Se at 2.40 Å and 2 Te at 2.56 Å, where Ga had 2 Se at 2.45 Å and 2 Te at 2.62 Å. At a charge of 0, it has 2 Se at 2.39 Å and 2 Te at 2.54 to 2.57 Å, where Ga had 2 Se at 2.45 Å and 2 Te at 2.62 Å.", "At a charge of 0 and −1 a carrier has a wide orbital, which in so small a cell gains up to 0.11 eV too much by exchange with itself, so it may be bound that much less.", "In r²SCAN another spin lay about as low at a charge of 0. The hybrid may not have been run with that spin, so such a charge may be more stable than it seems here."], "on_the_method": {"known_error": "This sort of defect wasn't checked systematically, but donors' levels deeper than 0.1 eV were 0.3 eV from measured ones on average, and anion vacancies' 0.5 eV."}}, "run_times": {"this_property": ["Our DFT code, r²SCAN single point, 2 runs (8 atoms): 7 s (60 k-points) and 16 s (200 k-points) on 4 vCPUs (AMD EPYC).", "Our DFT code, r²SCAN single point with band energies (8 atoms, 128 k-points, bands at 172 k-points): 19 s on 16 vCPUs (AMD EPYC).", "Our DFT code, r²SCAN single point with band energies (8 atoms, 128 k-points, bands at 5 k-points): 12 s on 4 vCPUs (AMD EPYC).", "Our DFT code, HSE06 single point with band energies (8 atoms, 75 k-points, bands at 2 k-points): 2.0 min on 16 vCPUs (AMD EPYC).", "Our DFT code, r²SCAN single point with band energies (8 atoms, 100 k-points, bands at 4 k-points): 14 s on 4 vCPUs (AMD EPYC).", "Our DFT code, r²SCAN DFPT Γ-point phonons, permittivity and Born charges with their ground state (8 atoms, 200 k-points, further k-points of its own for the field's response): 4.8 min on 16 vCPUs (AMD EPYC).", "pydefect, finite-size charge corrections, 26 runs: 2 to 3 s each on 4 vCPUs, summing to 56 s.", "Its runs, timed or not, include those on the perfect crystal, and the semilocal search for the defect's structures."]}}